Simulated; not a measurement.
{"material": "amorphous SiO₂/largely crystalline HfO₂ with an oxide layer of 75% Sr and 25% Te", "family": "dipole layers between amorphous silica and largely crystalline hafnia", "design": {"dopant": "Te", "codopant": "Sr", "share": 75}, "added_cations_1e14_per_cm2": {"Sr": 5.44, "Te": 1.81}, "method": "Learned potentials made this structure. NEP89 quenched the two films, and PET-MAD relaxed them, and then, with every mass set to 25 u, melted the middle of the stack at 5000 K, held it at 3200 K for 4.5 ps, cooled it to 1400 K in 9 ps and then to 100 K, and relaxed it. r²SCAN at 500 eV (PAW, Γ point, dipole correction) then relaxed it for up to 12 steps, towards 0.12 eV/Å. Atoms tagged 0 stayed where the potentials put them, and those tagged 2 moved as one body. The undoped stacks' and crystalline oxides' values were calculated beforehand in the DFT code, with the same PAW files. A threshold shift is the vacuum step of a blank, which is the same stack with a layer of HfO₂, less this stack's.", "check_against_measurements": "This method missed its check: for six elements, differences between mean shifts were 0.32 V off, where 0.25 was allowed and predicting no change gives 0.44. That supports a large change's direction, and not its size. The other quantities are unchecked. Measured with Sr alone, in other stacks: the most negative of five caps of unknown dose (Kirsch et al., Applied Physics Letters, 2008), whose shifts were 0.25 to 0.6 V in size (Sivasubramani et al., VLSI Symposium 2007). No measured shift was compared for Te.", "limits": "There is no silicon channel, gate metal or fixed charge, and the layer was put at the interface by hand. The potentials have no explicit long-range electrostatics. PET-MAD's energies favour large dipoles more than r²SCAN's do, so it probably exaggerates differences between layers. The slab's free faces can set its gap. The melt's height is fixed by an assumed volume for each oxide, which the added thickness mostly repeats.", "note": "This is one small glass. Its step scatters from glass to glass by 0.6 to 1.2 V, depending on the layer, so only the mean of many is a prediction. A state's shares are as the DFT code divides it among the atoms, and another division would give other shares.", "zero_of_the_shifts": "The blank only adds HfO₂ to HfO₂, which should shift nothing, yet its vacuum step lies 0.26 ± 0.05 V from that of the stack with no layer, for an unknown cause. So the zero of these shifts is unsure by about that much, and those from the blank were mostly more negative than the measured ones.", "threshold_shift_of_all_cells_V": {"mean": -1.175, "standard_error": 0.09, "cells": 128, "mean_from_the_stack_with_no_layer": -0.911}, "r2SCAN": {"vacuum_step_hafnia_less_silica_eV": -1.637, "slab_gap_eV": 3.442, "highest_filled_state_shares": {"O": 0.95, "Si": 0.04, "Hf": 0.0, "Te": 0.0, "Sr": 0.01}, "lowest_empty_state_shares": {"O": 0.44, "Si": 0.02, "Hf": 0.03, "Te": 0.47, "Sr": 0.04}, "threshold_shift_V": 0.889, "largest_force_left_eV_per_angstrom": 0.099, "dopants": {"Sr": {"effective_coordination_number": 4.96, "oxygen_bond_angstrom": 2.531, "share_of_its_oxygens_on_Si": 0.52, "share_of_its_oxygens_on_Hf": 0.61}, "Te": {"effective_coordination_number": 3.43, "oxygen_bond_angstrom": 1.922, "share_of_its_oxygens_on_Si": 0.14, "share_of_its_oxygens_on_Hf": 0.71}}, "Si_O_Si_bridges": 41, "oxygens_on_one_Si": 14, "O_O_bonds": 0}, "structure_from_the_learned_potentials": {"cell_angstrom": [10.5, 10.5, 29.0], "elements": "O Si Si O Si Si O O O O O O O O Si Si O Si O O Si O Si O O O O O O O O O Si Si Si Si O Si O O O O O O O O O Si Si Si O O Si O Si Si Si O O Si O Si O O O O O O O O Si O O O O Hf O Hf Hf O O Hf O O Hf O O O O O O O O O Hf O O O O Hf Hf O Hf Hf Hf O O Hf O Hf O O Hf Hf Hf O Hf O Hf Hf O Hf O O O O O O O O O O O O Hf O O Hf O O Hf Hf O O Te Sr O O Sr Sr Sr O O O Sr Sr O O O O O Te", "tags": "001111010100100111101010100001111000001110011111100001000101111000001001212112212111211222221112121212211222212222211212111111122121111222211212111111111111111111", "positions_angstrom": [[3.792, 8.636, 7.502], [7.759, 6.128, 5.769], [9.55, 1.321, 9.338], [5.246, 6.56, 12.003], [0.008, 8.814, 8.82], [2.212, 9.514, 10.962], [2.529, 9.743, 5.573], [4.342, 4.849, 9.657], [0.84, 8.974, 7.376], [9.688, 7.4, 8.774], [9.82, 1.981, 7.905], [0.315, 0.647, 5.885], [1.146, 8.748, 9.991], [5.934, 2.507, 5.479], [5.158, 8.145, 8.243], [6.635, 0.068, 16.28], [9.397, 3.922, 11.996], [3.176, 1.189, 8.895], [5.38, 10.271, 15.348], [5.305, 6.587, 7.861], [0.169, 0.916, 11.967], [7.894, 6.068, 7.38], [6.404, 5.474, 12.439], [7.062, 10.428, 5.433], [5.779, 2.614, 9.934], [6.581, 5.103, 5.321], [7.075, 1.338, 7.631], [5.059, 8.904, 5.196], [7.426, 7.683, 5.36], [4.874, 8.017, 9.85], [3.344, 8.653, 11.774], [6.442, 0.097, 9.9], [8.416, 3.876, 10.744], [0.003, 4.905, 5.908], [1.467, 10.311, 6.658], [2.9, 5.617, 5.702], [6.392, 8.9, 7.501], [5.436, 4.038, 5.786], [4.05, 3.444, 11.859], [2.744, 6.34, 10.918], [8.413, 2.348, 10.027], [0.161, 3.307, 5.755], [8.515, 2.015, 5.582], [7.001, 4.618, 11.179], [1.281, 10.224, 12.112], [0.284, 1.49, 10.416], [3.022, 2.655, 9.643], [1.423, 2.923, 14.09], [6.084, 1.297, 8.953], [7.073, 1.446, 6.012], [10.377, 5.223, 7.507], [4.625, 1.343, 8.21], [3.629, 8.592, 5.866], [8.998, 4.919, 9.62], [6.535, 8.962, 5.862], [9.963, 1.967, 6.285], [4.356, 5.309, 8.126], [0.738, 2.141, 12.865], [9.2, 5.596, 5.187], [4.404, 3.355, 10.299], [3.033, 0.092, 10.071], [4.011, 7.264, 11.095], [9.537, 10.163, 9.106], [1.372, 5.433, 5.234], [4.016, 4.548, 5.115], [2.956, 5.472, 7.328], [5.168, 4.098, 7.402], [2.117, 0.875, 7.732], [7.586, 6.319, 13.256], [3.246, 7.139, 5.294], [9.157, 5.873, 8.36], [9.176, 0.656, 12.447], [4.299, 7.465, 23.885], [2.76, 3.748, 17.997], [0.802, 10.279, 23.84], [7.766, 8.177, 18.48], [2.608, 8.872, 18.203], [0.801, 3.66, 22.35], [4.302, 8.911, 22.363], [4.175, 6.274, 19.963], [6.053, 5.074, 21.868], [2.612, 4.848, 19.701], [9.581, 9.549, 18.128], [3.805, 5.435, 14.95], [4.3, 3.659, 22.352], [9.973, 4.306, 17.771], [9.371, 6.945, 18.984], [6.053, 10.324, 21.878], [0.8, 5.025, 23.825], [7.799, 10.279, 23.839], [7.803, 5.026, 23.825], [2.551, 5.073, 21.869], [7.813, 4.248, 20.114], [4.104, 9.141, 20.297], [2.629, 0.007, 19.581], [7.798, 2.221, 23.881], [7.859, 9.165, 20.218], [7.798, 7.466, 23.884], [0.353, 3.315, 15.209], [6.05, 6.321, 23.455], [9.534, 9.542, 15.893], [4.299, 2.219, 23.883], [0.801, 8.913, 22.365], [4.027, 3.739, 13.879], [6.201, 0.235, 19.72], [2.552, 2.544, 22.068], [9.551, 7.798, 22.073], [7.801, 8.912, 22.364], [9.55, 10.325, 21.883], [5.96, 5.048, 19.781], [6.05, 7.798, 22.072], [2.55, 10.326, 21.881], [9.55, 6.32, 23.455], [9.549, 1.078, 23.464], [2.55, 6.321, 23.455], [0.786, 9.103, 20.196], [9.637, 4.966, 19.499], [0.801, 2.221, 23.88], [9.614, 0.15, 19.871], [6.05, 1.074, 23.462], [2.794, 2.153, 14.542], [0.657, 8.012, 18.433], [0.449, 0.301, 15.725], [7.948, 1.201, 19.692], [0.815, 4.02, 20.244], [5.618, 4.182, 17.994], [4.422, 1.2, 19.704], [9.55, 2.546, 22.069], [4.305, 10.277, 23.837], [4.096, 6.464, 17.196], [4.302, 5.025, 23.825], [1.517, 6.251, 18.737], [0.282, 7.906, 16.458], [2.927, 1.022, 17.689], [4.368, 7.803, 18.734], [9.552, 5.073, 21.868], [6.049, 2.546, 22.069], [7.799, 3.66, 22.35], [2.551, 7.799, 22.073], [4.352, 3.743, 20.196], [4.366, 2.421, 17.987], [2.551, 1.076, 23.463], [0.833, 1.086, 19.553], [0.801, 7.465, 23.884], [9.272, 7.176, 12.897], [7.199, 9.845, 11.881], [4.79, 3.306, 15.888], [5.965, 4.386, 13.562], [1.47, 5.449, 16.294], [1.455, 4.38, 11.07], [0.702, 2.234, 17.398], [5.889, 9.12, 18.556], [2.039, 4.309, 13.483], [7.494, 9.094, 16.678], [2.947, 10.345, 15.545], [8.769, 2.555, 14.059], [6.481, 6.67, 18.715], [6.075, 1.01, 17.591], [8.725, 8.058, 11.407], [9.034, 8.576, 14.14], [8.01, 0.702, 15.595], [5.262, 5.226, 16.26]]}, "structure_after_r2SCAN": {"cell_angstrom": [10.5, 10.5, 29.0], "elements": "O Si Si O Si Si O O O O O O O O Si Si O Si O O Si O Si O O O O O O O O O Si Si Si Si O Si O O O O O O O O O Si Si Si O O Si O Si Si Si O O Si O Si O O O O O O O O Si O O O O Hf O Hf Hf O O Hf O O Hf O O O O O O O O O Hf O O O O Hf Hf O Hf Hf Hf O O Hf O Hf O O Hf Hf Hf O Hf O Hf Hf O Hf O O O O O O O O O O O O Hf O O Hf O O Hf Hf O O Te Sr O O Sr Sr Sr O O O Sr Sr O O O O O Te", "tags": "001111010100100111101010100001111000001110011111100001000101111000001001212112212111211222221112121212211222212222211212111111122121111222211212111111111111111111", "positions_angstrom": [[3.792, 8.636, 7.502], [7.759, 6.128, 5.769], [9.554, 1.325, 9.339], [5.239, 6.602, 11.954], [-0.001, 8.821, 8.811], [2.202, 9.537, 10.953], [2.529, 9.743, 5.573], [4.349, 4.85, 9.655], [0.84, 8.974, 7.376], [9.684, 7.409, 8.748], [9.82, 1.981, 7.905], [0.315, 0.647, 5.885], [1.138, 8.776, 9.985], [5.934, 2.507, 5.479], [5.158, 8.145, 8.243], [6.75, 0.32, 16.126], [9.421, 4.013, 11.98], [3.176, 1.193, 8.89], [5.524, 10.567, 15.144], [5.305, 6.587, 7.861], [0.195, 0.953, 11.945], [7.894, 6.068, 7.38], [6.429, 5.558, 12.383], [7.062, 10.428, 5.433], [5.814, 2.636, 9.892], [6.581, 5.103, 5.321], [7.075, 1.338, 7.631], [5.059, 8.904, 5.196], [7.426, 7.683, 5.36], [4.898, 8.072, 9.847], [3.322, 8.664, 11.764], [6.461, 0.112, 9.901], [8.439, 3.914, 10.732], [0.003, 4.905, 5.908], [1.467, 10.311, 6.658], [2.9, 5.617, 5.702], [6.392, 8.9, 7.501], [5.436, 4.038, 5.786], [4.127, 3.404, 11.832], [2.755, 6.392, 10.803], [8.448, 2.383, 10.041], [0.161, 3.307, 5.755], [8.515, 2.015, 5.582], [7.029, 4.672, 11.149], [1.294, 10.254, 12.117], [0.312, 1.483, 10.382], [3.035, 2.666, 9.624], [1.417, 3.084, 13.961], [6.087, 1.296, 8.945], [7.073, 1.446, 6.012], [10.377, 5.223, 7.507], [4.625, 1.343, 8.21], [3.629, 8.592, 5.866], [9.057, 4.94, 9.629], [6.535, 8.962, 5.862], [9.963, 1.967, 6.285], [4.356, 5.309, 8.126], [0.773, 2.211, 12.785], [9.2, 5.596, 5.187], [4.429, 3.349, 10.267], [3.044, 0.109, 10.078], [4.011, 7.31, 11.054], [9.525, 10.168, 9.099], [1.372, 5.433, 5.234], [4.016, 4.548, 5.115], [2.956, 5.472, 7.328], [5.168, 4.098, 7.402], [2.117, 0.875, 7.732], [7.568, 6.479, 13.17], [3.246, 7.139, 5.294], [9.157, 5.873, 8.36], [9.203, 0.706, 12.431], [4.43, 7.779, 23.69], [2.851, 4.032, 17.818], [0.932, 10.593, 23.646], [7.877, 8.453, 18.302], [2.727, 9.154, 17.999], [0.932, 3.973, 22.156], [4.432, 9.225, 22.168], [4.298, 6.56, 19.772], [6.184, 5.388, 21.674], [2.725, 5.143, 19.514], [9.689, 9.807, 17.925], [3.803, 5.624, 14.801], [4.431, 3.972, 22.158], [10.104, 4.579, 17.601], [9.481, 7.231, 18.798], [6.184, 10.638, 21.684], [0.931, 5.339, 23.63], [7.929, 10.592, 23.645], [7.934, 5.34, 23.631], [2.682, 5.387, 21.675], [7.941, 4.564, 19.92], [4.208, 9.414, 20.104], [2.759, 0.29, 19.388], [7.929, 2.535, 23.686], [7.988, 9.462, 20.029], [7.929, 7.78, 23.689], [0.342, 3.547, 15.042], [6.18, 6.635, 23.26], [9.641, 9.769, 15.72], [4.429, 2.533, 23.689], [0.932, 9.226, 22.171], [4.027, 3.877, 13.787], [6.332, 0.533, 19.53], [2.682, 2.858, 21.873], [9.682, 8.112, 21.879], [7.931, 9.226, 22.169], [9.68, 10.639, 21.689], [6.083, 5.341, 19.578], [6.18, 8.112, 21.878], [2.681, 10.639, 21.686], [9.681, 6.633, 23.261], [9.68, 1.391, 23.27], [2.681, 6.634, 23.26], [0.901, 9.386, 20.005], [9.776, 5.263, 19.315], [0.931, 2.535, 23.685], [9.737, 0.425, 19.673], [6.181, 1.387, 23.267], [2.778, 2.353, 14.509], [0.776, 8.289, 18.247], [0.563, 0.508, 15.545], [8.086, 1.49, 19.496], [0.945, 4.306, 20.064], [5.729, 4.484, 17.791], [4.54, 1.479, 19.539], [9.68, 2.86, 21.875], [4.435, 10.591, 23.642], [4.182, 6.736, 17.008], [4.432, 5.338, 23.631], [1.603, 6.524, 18.57], [0.398, 8.135, 16.279], [3.053, 1.301, 17.516], [4.498, 8.085, 18.552], [9.682, 5.387, 21.673], [6.179, 2.859, 21.874], [7.93, 3.974, 22.156], [2.682, 8.113, 21.878], [4.478, 4.032, 19.984], [4.46, 2.728, 17.828], [2.681, 1.39, 23.268], [0.952, 1.359, 19.356], [0.931, 7.779, 23.69], [9.318, 7.211, 12.894], [7.282, 9.814, 11.85], [4.816, 3.538, 15.782], [5.994, 4.495, 13.526], [1.477, 5.712, 16.09], [1.43, 4.455, 10.893], [0.833, 2.484, 17.194], [6.007, 9.41, 18.397], [2.057, 4.43, 13.292], [7.568, 9.328, 16.5], [3.061, 10.54, 15.409], [8.774, 2.703, 13.961], [6.568, 6.966, 18.518], [6.199, 1.273, 17.421], [8.892, 8.06, 11.361], [9.07, 8.666, 14.053], [8.155, 0.934, 15.503], [5.303, 5.486, 16.056]]}, "run_times": ["melt and quench of 2 cells with the learned potential PET-MAD, 64 runs (162 atoms): 2,706 to 5,179 s each on 4 vCPUs (AMD EPYC, Intel Xeon).", "r²SCAN relaxation, 128 runs (162 atoms): 121 to 1,333 s each on 16 vCPUs (AMD EPYC, Intel Xeon).", "HSE06 single point, 4 runs (162 atoms): 609 to 1,243 s each on 16 vCPUs (AMD EPYC, Intel Xeon)."]}